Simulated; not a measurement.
{"formula": "Na2YReN4", "space_group": "I2_12_12_1", "property": "electric field gradients and quadrupole couplings", "method": {"name": "r²SCAN", "program": "dft", "known_error": "In our tests on 74 crystals, 83 quadrupole couplings of various elements lay typically 10% from the measured ones, and within 25% four times in five, though small ones can be far off."}, "notes": ["The gradients are for atoms at rest. Vzz is the tensor's principal value of largest size. A coupling is the size of eQVzz/h, for the isotope's tabulated quadrupole moment Q (Stone, IAEA, INDC(NDS)-0833, 2021). A site's number counts its element's sites in the structure's order. The gradients are calculated with harder PAW data than usual, which can change the gradients at elements other than Re by about a tenth.", "Spin–orbit coupling is left out, which can move the gradients at and beside Re. In our tests it moved some heavy elements' by next to nothing, and Bi's in Bi₂Se₃ by over half.", "The remaining notes are on the crystal's structure and ground state.", "The gap in r²SCAN is typically 20 to 30% too narrow, by our tests."], "structure": {"cell": {"a": 6.918, "b": 7.503, "c": 8.865}, "sites": [["Na", "4a", 0.0518, 0, 0.25], ["Na", "4b", 0.25, 0.7713, 0], ["Y", "4b", 0.25, 0.2366, 0], ["Re", "4a", 0.6122, 0, 0.25], ["N", "8d", 0.0102, 0.0255, 0.9351], ["N", "8d", 0.2289, 0.3105, 0.2489]], "relaxed_in": "r²SCAN", "starting_structure": "a calculated one from the Alexandria database"}, "values": {"sites": {"Na1": {"Vzz_1e21_V_per_m2": 1.46, "asymmetry": 0.58, "isotope": "23Na", "quadrupole_coupling_size_MHz": 3.67, "highest_NQR_line_MHz": 1.93}, "Na2": {"Vzz_1e21_V_per_m2": -1.82, "asymmetry": 0.37, "isotope": "23Na", "quadrupole_coupling_size_MHz": 4.58, "highest_NQR_line_MHz": 2.34}, "Y": {"Vzz_1e21_V_per_m2": -8.68, "asymmetry": 0.19}, "Re": {"Vzz_1e21_V_per_m2": -36.2, "asymmetry": 0.08, "Vzz_axis": "at 75° to its shortest bond (to N)", "isotope": "187Re", "quadrupole_coupling_size_MHz": 1697, "highest_NQR_line_MHz": 508}, "N1": {"Vzz_1e21_V_per_m2": 1.4, "asymmetry": 0.48, "isotope": "14N", "quadrupole_coupling_size_MHz": 0.693, "highest_NQR_line_MHz": 0.603}, "N2": {"Vzz_1e21_V_per_m2": -0.94, "asymmetry": 0.3, "isotope": "14N", "quadrupole_coupling_size_MHz": 0.463, "highest_NQR_line_MHz": 0.382}}}, "ground_state": {"method": "r²SCAN", "program": "dft", "energy_above_hull_meV_per_atom": 38, "magnetic_order": "none"}, "notes_on_the_results": {"notes": ["Among the atoms of Re, Vzz lies along 2 different directions.", "By Löwdin's projections, Re's d orbitals hold 5.05 electrons, and dxy + dx²−y² − (dxz + dyz)/2 − dz² is +0.02, with z along the axis of Vzz. These counts move charge from anions to cations, so they compare only between sites with like neighbours, and to about 0.03 electron. A positive imbalance makes Vzz more positive, but uneven p orbitals, which aren't counted, often outweigh it."]}, "run_times": {"this_property": ["r²SCAN single point with electric field gradients (16 atoms, 192 k-points, 800 eV cutoff): 77 s on 4 vCPUs (Intel Xeon).", "r²SCAN single point (16 atoms, 192 k-points): 44 s on 4 vCPUs (Intel Xeon).", "Together these used 8.1 vCPU-minutes."]}}